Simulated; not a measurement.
{"formula": "Sc8AsSe4S3", "space_group": "R-3m", "property": "relaxed structure and formation energy", "method": {"name": "r²SCAN", "program": "dft", "known_error": "On compounds other than oxides and halides in our tests, it missed measured formation enthalpies by 0.06 eV per atom and volumes by 1.6% on average. Its competing phases and elements may have used any of our builds. Put on one zero, their energies agreed within 0.13 meV per atom in nine of ten, but about one magnetic run in fifty ended in another state."}, "notes": ["A learned potential took the relaxation's first steps, and DFT finished it. No distortion of lower symmetry was looked for, except any that an order of spins or orbitals brings, so the crystal may be unstable against one.", "The hull is built from a list of measured and predicted phases of these elements, in the same method. Most of those were relaxed by a learned potential and then loosely by DFT, which in a few left the potential's cell as it was.", "In our tests the cohesive energies of 22 transition metals missed by 0.4 eV per atom on average, and a compound carries its elements' errors in proportion.", "The states at the Fermi level are averaged over about 0.1 eV.", "A label such as Sc1 counts that element's sites, in the structure's order.", "The formation energy is relative to hcp Sc (ferromagnetic in r²SCAN, unlike the real metal; the moments lower that metal by about 40 meV per Sc atom), black As (not its usual form), trigonal Se and orthorhombic S₈.", "Our list of phases has no other structure of this formula, so none was compared."], "values": {"formation_energy_eV_per_atom": -1.918, "energy_above_hull_meV_per_atom": 36, "cohesive_energy_eV_per_atom": 5.3, "band_gap_eV": 0.0, "states_at_fermi_level_per_eV_per_atom": 0.5, "unenhanced_sommerfeld_coefficient_mJ_per_K2_per_mol_of_atoms": 1.19, "density_g_per_cm3": 4.53, "volume_Å3_per_atom": 19.4, "magnetic_order": "none", "dimensions_of_bonding": 3, "is_polar": false, "nearest_neighbours_Å": {"Sc–S": 2.59, "Sc–As": 2.63, "Sc–Se": 2.75}, "neighbours": {"Sc1": "3 S at 2.59 Å, 3 Se at 2.80 Å and 3 Sc at 3.52 Å [ScS₃Se₃ octahedron, angles 85 to 94°]", "Sc2": "2 S at 2.59 Å, 1 As at 2.63 Å, 3 Se (1 at 2.75 and 2 at 2.79 Å) and 3 Sc (1 at 3.52 and 2 at 3.60 Å) [ScS₂AsSe₃ octahedron, angles 85 to 94°]", "As": "6 Sc at 2.63 Å", "Se1": "6 Sc at 2.75 Å", "Se2": "6 Sc (4 at 2.79 and 2 at 2.80 Å)", "S": "6 Sc at 2.59 Å"}, "lowest_mixture_of_other_formulas": [{"formula": "Sc2SeS", "space_group": "P6_3/mmc", "share_of_atoms": 0.75, "formation_energy_eV_per_atom": -2.017, "structure_is_by_analogy": true}, {"formula": "Sc2AsSe", "space_group": "P6_3/mmc", "share_of_atoms": 0.25, "formation_energy_eV_per_atom": -1.767, "structure_is_from": "Alexandria"}], "energy_above_that_mixture_meV_per_atom": 36}, "structure": {"cell": {"a": 7.574, "c": 18.739}, "sites": [["Sc", "6c", 0, 0, 0.2597], ["Sc", "18h", 0.1638, 0.8362, 0.5913], ["As", "3a", 0, 0, 0], ["Se", "3b", 0, 0, 0.5], ["Se", "9d", 0.5, 0, 0.5], ["S", "9e", 0.5, 0, 0]], "relaxed_in": "r²SCAN", "before_relaxation": {"source": "a calculated one from the Alexandria database", "space_group": "R-3m", "cell": {"a": 7.589, "c": 18.823}, "sites": [["Sc", "6c", 0, 0, 0.2603], ["Sc", "18h", 0.163, 0.837, 0.5916], ["As", "3a", 0, 0, 0], ["Se", "3b", 0, 0, 0.5], ["Se", "9d", 0.5, 0, 0.5], ["S", "9e", 0.5, 0, 0]]}}, "notes_on_the_results": {"notes": ["Through its 3 Se and 3 S, Sc1 shares edges with 12 Sc, and corners with 6 Sc (Sc–S/Se–Sc 180°). Through its 1 As, 3 Se and 2 S, Sc2 shares edges with 12 Sc, and corners with 6 Sc (Sc–S/As/Se–Sc 180°).", "No lower state came from starting with parallel or opposed spins."]}, "run_times": {"relaxation_and_ground_state": ["The learned potential PET-MAD, first guess at the structure, which DFT may not use (16 atoms): 11 s on 4 vCPUs (AMD EPYC).", "r²SCAN single point, 3 runs (16 atoms): from 11 s (5×5×5 k-mesh, light settings) to 15 s (3×3×3 k-mesh, spin-polarised) on 4 vCPUs (AMD EPYC), summing to 38 s.", "r²SCAN single point, 9 runs: from 7 s (16 atoms, 5×5×5 k-mesh, spin-polarised, light settings) to 18 s (16 atoms, 9×9×9 k-mesh) on 16 vCPUs (AMD EPYC), summing to 1.7 min.", "r²SCAN relaxation (16 atoms, 5×5×5 k-mesh, 5 steps): 5 s on 16 vCPUs (AMD EPYC).", "r²SCAN single point with band energies (16 atoms, 196 k-points, bands at 101 k-points): 17 s on 16 vCPUs (AMD EPYC).", "Together these used 37 vCPU-minutes."]}}